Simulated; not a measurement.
{"formula": "Cu6Zn3As4S12", "space_group": "R3", "property": "point defect", "of": {"defect": "interstitial H"}, "method": {"name": "HSE06 supercell at one k-point, with the atoms held where r²SCAN left them after a search in PBEsol, and corrected for its size", "program": "VASP 6.6.1, with our DFT code for the band gap and the permittivities, and pydefect 0.10.1 for the correction", "known_error": "Hydrogen's levels were 0.09 eV from measured ones on average in eight semiconductors."}, "notes": ["Charges from +1 to −1 were calculated, in a supercell of 50 atoms whose images lie 9.9 Å apart. There, at one mean-value k-point, away from Γ, VASP relaxed twelve defect structures with PBEsol, and then, with r²SCAN, the best at each charge that the defect held. A relaxation stops, often at its first step in the second functional, once it is predicted to gain under 4 meV more in the first or 8 meV in the second, and that gain is counted. One that runs out of steps may have up to 50 meV left. The size correction (after Kumagai and Oba) uses a static permittivity of 12.1 to 12.3 by axis.", "Only its likeliest places were calculated, so a lower one may have been missed. Only the nearest neighbours are listed, so longer bonds may be left out.", "The remaining notes are on the crystal's structure and ground state.", "r²SCAN puts Cu's and Ag's filled d levels too high, so such a compound's gap is typically 0.6 to 1.1 eV too narrow, and can close."], "values": {"host_band_gap_eV": 1.64, "stable_charges": [1, -1], "transition_levels": [{"charges": "+1/-1", "above_valence_band_eV": 0.69, "below_conduction_band_eV": 0.94}]}, "structure": {"cell": {"a": 13.43, "c": 9.141}, "sites": [["Cu", "9b", 0.037, 0.592, 0], ["Cu", "9b", 0.0526, 0.1674, 0.6776], ["Zn", "9b", 0.1067, 0.3584, 0.9963], ["As", "3a", 0, 0, 0.3121], ["As", "9b", 0.1629, 0.1168, 0.9969], ["S", "9b", 0.0311, 0.5977, 0.7501], ["S", "9b", 0.0453, 0.1694, 0.4274], ["S", "9b", 0.1052, 0.3551, 0.7393], ["S", "9b", 0.1921, 0.1317, 0.7541]], "relaxed_in": "r²SCAN", "starting_structure": "a calculated one from the Materials Cloud three-dimensional crystals database, as copied in the data set Massive Atomic Diversity"}, "ground_state": {"method": "r²SCAN", "program": "our DFT code", "energy_above_hull_meV_per_atom": 32, "magnetic_order": "none"}, "notes_on_the_results": {"notes": ["VASP then ran HSE06 on three of the defect's structures and on the perfect cell, with the atoms held. Those are the states that were stable in r²SCAN or might become so, and the hybrid hasn't tested any other charge. The valence-band top is the perfect cell's highest level, moved by r²SCAN's step from its k-point to the true top, and the gap of 1.6 eV is HSE06's by our DFT code.", "As the Fermi level rises through the gap, the defect's charge goes from +1 to −1. (+1/−1) lies 0.69 eV above the valence-band top and 0.94 eV below the conduction-band bottom. It takes more than one electron at once (negative U), and there the charge 0 lies 0.35 eV higher.", "Counting from the valence-band top, the study from r²SCAN's energies, in the same gap, has (+1/−1) at 0.64 eV.", "At a charge of +1, it has 1 S at 1.39 Å. At a charge of −1, it has 1 As at 1.63 Å."]}, "run_times": {"this_property": ["Our DFT code, r²SCAN single point (25 atoms, 3×3×3 k-mesh): 21 s on 4 vCPUs (AMD EPYC).", "Our DFT code, HSE06 single point with band energies (25 atoms, 28 k-points, bands at 2 k-points): 4.5 min on 16 vCPUs (AMD EPYC).", "Our DFT code, r²SCAN single point with band energies (25 atoms, 54 k-points, bands at 4 k-points): 17 s on 16 vCPUs (AMD EPYC).", "Our DFT code, r²SCAN DFPT Γ-point phonons, permittivity and Born charges with their ground state (25 atoms, 4×4×4 k-mesh, further k-points of its own for the field's response): 6.5 min on 16 vCPUs (AMD EPYC).", "pydefect, finite-size charge corrections, 14 runs: 2 to 3 s each on 4 vCPUs (AMD EPYC), summing to 32 s.", "Its runs, timed or not, include those on the perfect crystal, and the semilocal search for the defect's structures."]}}